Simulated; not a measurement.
{"formula": "Cu2CoF6", "space_group": "Cc", "property": "band gap", "method": {"name": "HSE06, without phonons or spin–orbit coupling", "program": "dft", "known_error": "In our tests on 44 magnetic insulators of 3d metals, HSE06 missed the measured gap, mostly an edge of absorption, by 0.7 eV on average, and was usually too wide."}, "notes": ["Excitations within a partly filled d shell can absorb light far below this gap.", "Coordinates of k are in the reciprocal axes of the conventional cell.", "The remaining notes are on the crystal's structure and ground state.", "r²SCAN+U can choose the wrong magnetic order, or give one to a crystal that really has none.", "With a U, an order of the d orbitals can distort a crystal far more than it really does."], "values": {"band_gap_eV": 3.18, "gap_type": "direct", "valence_top_at": "zone-boundary point k = (0, 1, 0)", "conduction_bottom_at": "zone-boundary point k = (0, 1, 0)", "least_direct_gap_eV": 3.18, "sizes_of_the_largest_moments_within_atomic_spheres_μB": {"Co": 2.62, "Cu": 0.8}}, "structure": {"cell": {"a": 8.844, "b": 10.19, "c": 5.039, "beta": 110.95}, "sites": [["Cu", "4a", 0, 0.0965, 0], ["Cu", "4a", 0.2231, 0.403, 0.7698], ["Co", "4a", 0.361, 0.0962, 0.6315], ["F", "4a", 0.0007, 0.2759, 0.0346], ["F", "4a", 0.0005, 0.4415, 0.5499], ["F", "4a", 0.2226, 0.0568, 0.2189], ["F", "4a", 0.2238, 0.2234, 0.7384], ["F", "4a", 0.2652, 0.4113, 0.3125], ["F", "4a", 0.4581, 0.4112, 0.9563]], "relaxed_in": "r²SCAN+U (U = 2.3 eV on Co)", "starting_structure": "a calculated one from the Alexandria database"}, "ground_state": {"method": "r²SCAN+U", "program": "dft", "energy_above_hull_meV_per_atom": 85, "band_gap_eV": 1.45, "magnetic_order": "antiferromagnetic"}, "notes_on_the_results": {"notes": ["The remaining notes are on the crystal's structure and ground state.", "The crystal's structure is within 0.1 Å of space group C2/c.", "The crystal's relaxation began in space group C2/c with 18 atoms in the primitive cell, and didn't keep that symmetry."]}, "run_times": {"this_property": ["HSE06 single point with band energies (18 atoms, 36 k-points, bands at 4 k-points, spin-polarised): 96 s on 16 vCPUs (AMD EPYC)."]}}